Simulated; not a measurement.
{"formula": "Rb2HfSb2O6", "space_group": "C2/m", "property": "spin–orbit splittings at the band edges", "method": {"name": "r²SCAN with spin–orbit coupling", "program": "dft", "known_error": "In our tests on 11 semiconductors with no atom heavier than tellurium, r²SCAN's split-off energies were typically 5% under the measured ones (in Carrier and Wei, arXiv:cond-mat/0403409), while its gaps are usually too narrow, and its spin splittings have had only one test against measurement (Sakano et al., arXiv:1205.3005)."}, "notes": ["The bands, and so the gap, were made self-consistent with spin–orbit coupling, with no atom moved.", "The crystal has an inversion, which with time reversal keeps every level twofold, so no band's spins are split.", "Coordinates of k are in the reciprocal axes of the conventional cell.", "The remaining notes are on the crystal's structure and ground state.", "The gap in r²SCAN+rVV10 is typically 20 to 30% too narrow, by our tests."], "structure": {"cell": {"a": 10.213, "b": 5.893, "c": 7.338, "beta": 92.51}, "sites": [["Rb", "4i", 0.3274, 0, 0.8206], ["Hf", "2a", 0, 0, 0], ["Sb", "4i", 0.3425, 0, 0.2921], ["O", "4i", 0.1747, 0, 0.1579], ["O", "8j", 0.0792, 0.2541, 0.8405]], "relaxed_in": "r²SCAN+rVV10", "starting_structure": "a calculated one from the Alexandria database"}, "values": {"r²SCAN_gap_without_the_coupling_eV": 3.4, "r²SCAN_gap_with_the_coupling_eV": 3.39, "valence_top_at": "Γ", "conduction_bottom_at": "near k = (0, 0.62, 0)", "valence_spin_splitting_meV": 0, "valence_spin_splitting_coefficient_α_eV_Å": 0, "conduction_spin_splitting_meV": 0, "conduction_spin_splitting_coefficient_α_eV_Å": 0}, "ground_state": {"method": "r²SCAN+rVV10", "program": "dft", "energy_above_hull_meV_per_atom": 60, "magnetic_order": "none"}, "notes_on_the_results": {"notes": ["Without the coupling, neither edge is a threefold level that lies clear of the other bands, so no split-off energy is given."]}, "run_times": {"this_property": ["r²SCAN single point, 2 runs (11 atoms): 9 s (48 k-points) and 28 s (180 k-points) on 4 vCPUs (Intel Xeon).", "r²SCAN single point with band energies (11 atoms, 48 k-points, bands at 91 k-points): 14 s on 16 vCPUs (Intel Xeon).", "r²SCAN single point with band energies, 2 runs (11 atoms, 48 k-points): 12 s (bands at 17 k-points) and 18 s (bands at 32 k-points) on 4 vCPUs (Intel Xeon).", "r²SCAN+SOC single point with band energies (11 atoms, 48 k-points, with a search for the band edges over many further k-points): 11 s on 16 vCPUs (Intel Xeon).", "Together these used 11 vCPU-minutes."]}}